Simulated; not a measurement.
{"formula": "Sr3Al2WO9", "space_group": "P-3m1", "property": "electric field gradients and quadrupole couplings", "method": {"name": "r²SCAN", "program": "dft", "known_error": "In our tests on 74 crystals, 83 quadrupole couplings of various elements lay typically 10% from the measured ones, and within 25% four times in five, though small ones can be far off."}, "notes": ["The gradients are for atoms at rest. Vzz is the tensor's principal value of largest size. A coupling is the size of eQVzz/h, for the isotope's tabulated quadrupole moment Q (Stone, IAEA, INDC(NDS)-0833, 2021). A site's number counts its element's sites in the structure's order.", "Spin–orbit coupling is left out, which can move the gradients at and beside W. In our tests it moved some heavy elements' by next to nothing, and Bi's in Bi₂Se₃ by over half.", "We haven't compared a gradient at W with measurement, so the known error doesn't cover it.", "The remaining notes are on the crystal's structure and ground state.", "The gap in r²SCAN is typically 20 to 30% too narrow, by our tests.", "With spin–orbit coupling a gap in r²SCAN is usually too narrow, so it needn't be nearer the real one than the gap without."], "values": {"sites": {"Sr1": {"Vzz_1e21_V_per_m2": 4.68, "asymmetry": 0.0, "isotope": "87Sr", "quadrupole_coupling_size_MHz": 34.5, "highest_NQR_line_MHz": 5.76}, "Sr2": {"Vzz_1e21_V_per_m2": -1.76, "asymmetry": 0.0, "isotope": "87Sr", "quadrupole_coupling_size_MHz": 13.0, "highest_NQR_line_MHz": 2.16}, "Al": {"Vzz_1e21_V_per_m2": 0.61, "asymmetry": 0.0, "Vzz_axis": "along c", "isotope": "27Al", "quadrupole_coupling_size_MHz": 2.16, "highest_NQR_line_MHz": 0.647}, "W": {"Vzz_1e21_V_per_m2": 0.59, "asymmetry": 0.0}, "O1": {"Vzz_1e21_V_per_m2": 4.32, "asymmetry": 0.03, "isotope": "17O", "quadrupole_coupling_size_MHz": 2.67, "highest_NQR_line_MHz": 0.802}, "O2": {"Vzz_1e21_V_per_m2": 2.74, "asymmetry": 0.01, "isotope": "17O", "quadrupole_coupling_size_MHz": 1.7, "highest_NQR_line_MHz": 0.509}}}, "structure": {"cell": {"a": 5.426, "c": 6.684}, "sites": [["Sr", "1a", 0, 0, 0], ["Sr", "2d", "1/3", "2/3", 0.3143], ["Al", "2d", "1/3", "2/3", 0.8522], ["W", "1b", 0, 0, 0.5], ["O", "3e", 0.5, 0, 0], ["O", "6i", 0.1669, 0.8331, 0.6651]], "relaxed_in": "r²SCAN", "starting_structure": "a calculated one from the Alexandria database"}, "ground_state": {"method": "r²SCAN", "program": "dft", "energy_above_hull_meV_per_atom": 0, "magnetic_order": "none"}, "notes_on_the_results": {"notes": ["By Löwdin's projections, Al's p orbital along the axis of Vzz holds 0.44 electrons, and the two across it 0.44 each on average. These counts move charge from anions to cations, so they compare only between sites with like neighbours, and to about 0.03 electron. In our tests an imbalance of under 0.2 electron followed the gradient poorly."]}, "run_times": {"this_property": ["r²SCAN single point with electric field gradients (15 atoms, 288 k-points): 9 s on 4 vCPUs (AMD EPYC).", "r²SCAN single point (15 atoms, 288 k-points): 13 s on 4 vCPUs (AMD EPYC).", "Together these used 88 vCPU-seconds."]}}